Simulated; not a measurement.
{"formula": "CaGe2O5", "space_group": "Pbam", "property": "point defect", "of": {"defect": "interstitial H"}, "method": {"name": "HSE06 supercell at one k-point, with the atoms held where r²SCAN left them after a search in PBEsol, and corrected for its size", "program": "VASP 6.6.1, with our DFT code for the band gap and the permittivities, and pydefect 0.10.1 for the correction", "known_error": "Hydrogen's levels were 0.09 eV from measured ones on average in eight semiconductors, though in wide gaps it came out deep where a shallow state is also seen."}, "notes": ["Charges from +1 to −1 were calculated, in a supercell of 128 atoms whose images lie 11.4 Å apart. There, at one mean-value k-point, away from Γ, VASP relaxed eleven defect structures with PBEsol, and then, with r²SCAN, the best at each charge that the defect held. A relaxation stops, often at its first step in the second functional, once it is predicted to gain under 4 meV more in the first or 8 meV in the second, and that gain is counted. One that runs out of steps may have up to 50 meV left. The size correction (after Kumagai and Oba) uses a static permittivity of 9.2 to 10.8 by axis.", "Only its likeliest places were calculated, so a lower one may have been missed. Only the nearest neighbours are listed, so longer bonds may be left out.", "The remaining notes are on the crystal's structure and ground state.", "The measured crystal that matches it was made under high pressure, and may be only metastable at normal pressure.", "The gap in r²SCAN is typically 20 to 30% too narrow, by our tests."], "caution": "Some of these results are doubtful; see the notes after them.", "values": {"host_band_gap_eV": 4.88, "stable_charges": [1, -1], "transition_levels": [{"charges": "+1/-1", "above_valence_band_eV": 4.09, "below_conduction_band_eV": 0.79}]}, "structure": {"cell": {"a": 7.314, "b": 8.294, "c": 5.722}, "sites": [["Ca", "4g", 0.1352, 0.3337, 0], ["Ge", "4e", 0, 0, 0.2466], ["Ge", "4h", 0.1086, 0.6458, 0.5], ["O", "4f", 0, 0.5, 0.2918], ["O", "4g", 0.1573, 0.0552, 0], ["O", "4h", 0.1567, 0.0719, 0.5], ["O", "8i", 0.1057, 0.7926, 0.2602]], "relaxed_in": "r²SCAN", "starting_structure": "a measured one from the Crystallography Open Database"}, "ground_state": {"method": "r²SCAN", "program": "our DFT code", "energy_above_hull_meV_per_atom": 0, "magnetic_order": "none"}, "notes_on_the_results": {"notes": ["VASP then ran HSE06 on four of the defect's structures and on the perfect cell, with the atoms held. Those are the states that were stable in r²SCAN or might become so, and the hybrid hasn't tested any other charge. The valence-band top is the perfect cell's highest level, moved by r²SCAN's step from its k-point to the true top, and the gap of 4.9 eV is HSE06's by our DFT code.", "As the Fermi level rises through the gap, the defect's charge goes from +1 to −1. (+1/−1) lies 4.09 eV above the valence-band top and 0.79 eV below the conduction-band bottom. It takes more than one electron at once (negative U), and there the charge 0 lies 0.74 eV higher by a hydrogen-like estimate.", "Counting from the valence-band top, the study from r²SCAN's energies, in the same gap, has (+1/−1) at 4.01 eV.", "At a charge of +1, it has 1 O at 0.99 Å. At a charge of −1, it has 1 Ge at 1.53 Å.", "HSE06 often makes so wide a gap too narrow, by a few tenths of an eV or, in the widest, by over 2 eV, so levels may lie further from one edge or both than is given, and one just inside the true gap may be missed."]}, "run_times": {"this_property": ["Our DFT code, r²SCAN single point (32 atoms, 24 k-points): 15 s on 4 vCPUs (AMD EPYC).", "Our DFT code, HSE06 single point with band energies (32 atoms, 16 k-points, bands at 1 k-point): 75 s on 16 vCPUs (AMD EPYC).", "Our DFT code, r²SCAN single point with band energies (32 atoms, 60 k-points, bands at 4 k-points): 20 s on 4 vCPUs (AMD EPYC).", "Our DFT code, r²SCAN DFPT Γ-point phonons, permittivity and Born charges with their ground state (32 atoms, 24 k-points, further k-points of its own for the field's response): 90 s on 16 vCPUs (AMD EPYC).", "pydefect, finite-size charge corrections, 20 runs: 2 to 4 s each on 4 vCPUs, summing to 47 s.", "Its runs, timed or not, include those on the perfect crystal, and the semilocal search for the defect's structures."]}}